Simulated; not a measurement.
{"formula": "NiCo5Te12", "space_group": "C2/m", "property": "electric field gradients and quadrupole couplings", "method": {"name": "r²SCAN+rVV10", "program": "our DFT code", "known_error": "In our tests on 74 crystals, 83 quadrupole couplings of various elements lay typically 10% from the measured ones, and within 25% four times in five, though small ones can be far off."}, "notes": ["The gradients are for atoms at rest. Vzz is the tensor's principal value of largest size. A coupling is the size of eQVzz/h, for the isotope's tabulated quadrupole moment Q (Stone, IAEA, INDC(NDS)-0833, 2021). A site's number counts its element's sites in the structure's order.", "Spin–orbit coupling is left out, which can move the gradients at and beside Te. In our tests it moved some heavy elements' by next to nothing, and Bi's in Bi₂Se₃ by over half.", "The gradient at Ni is less sure than the known error says. In our repeats of gradients over 0.3 × 10²¹ V/m² that passed our other checks, our DFT code's and VASP's sizes differed by over a quarter at 17 of 48 sites of Ni and 12 of 44 of Ir, against 4% of all others.", "At Ni, Te1, Te2, Te3 and Te4, a coarser mesh of k-points may change the gradient by up to a quarter, or by 0.04 × 10²¹ V/m² where it is small."], "caution": "Some of these results are doubtful; see the notes after them.", "structure": {"cell": {"a": 6.453, "b": 11.181, "c": 11.726, "beta": 100.65}, "sites": [["Ni", "2a", 0, 0, 0], ["Co", "2d", 0, 0.5, 0.5], ["Co", "4g", 0, 0.3334, 0], ["Co", "4h", 0, 0.1665, 0.5], ["Te", "4i", 0.1277, 0, 0.3839], ["Te", "4i", 0.2965, 0, 0.8831], ["Te", "8j", 0.1278, 0.3334, 0.384], ["Te", "8j", 0.2069, 0.1678, 0.1168]], "relaxed_in": "r²SCAN+rVV10", "starting_structure": "a calculated one from the Alexandria database"}, "values": {"sites": {"Ni": {"Vzz_1e21_V_per_m2": 1.39, "asymmetry": 0.05, "isotope": "61Ni", "quadrupole_coupling_size_MHz": 5.43, "highest_NQR_line_MHz": 2.72}, "Co1": {"Vzz_1e21_V_per_m2": 1.37, "asymmetry": 0.05, "Vzz_axis": "at 57° to its shortest bond (to Te)", "isotope": "59Co", "quadrupole_coupling_size_MHz": 13.9, "highest_NQR_line_MHz": 2.97}, "Co2": {"Vzz_1e21_V_per_m2": 2.38, "asymmetry": 0.03, "Vzz_axis": "at 58° to its shortest bond (to Te)", "isotope": "59Co", "quadrupole_coupling_size_MHz": 24.1, "highest_NQR_line_MHz": 5.17}, "Co3": {"Vzz_1e21_V_per_m2": 1.36, "asymmetry": 0.01, "Vzz_axis": "at 58° to its shortest bond (to Te)", "isotope": "59Co", "quadrupole_coupling_size_MHz": 13.8, "highest_NQR_line_MHz": 2.96}, "Te1": {"Vzz_1e21_V_per_m2": -3.51, "asymmetry": 0.11}, "Te2": {"Vzz_1e21_V_per_m2": 12.3, "asymmetry": 0.3}, "Te3": {"Vzz_1e21_V_per_m2": -3.26, "asymmetry": 0.05}, "Te4": {"Vzz_1e21_V_per_m2": 12.0, "asymmetry": 0.35}}}, "ground_state": {"method": "r²SCAN+rVV10", "program": "our DFT code", "energy_above_hull_meV_per_atom": 25, "magnetic_order": "none"}, "notes_on_the_results": {"notes": ["At Co1, a coarser mesh of k-points changes the gradient by 8%.", "At Co3, a coarser mesh of k-points changes the gradient by 8%.", "By Löwdin's projections, Co1's d orbitals hold 8.00 electrons, and dxy + dx²−y² − (dxz + dyz)/2 − dz² is +0.03, with z along the axis of Vzz; Co2's d orbitals hold 7.99 electrons, and dxy + dx²−y² − (dxz + dyz)/2 − dz² is +0.06, with z along the axis of Vzz; Co3's d orbitals hold 8.00 electrons, and dxy + dx²−y² − (dxz + dyz)/2 − dz² is +0.03, with z along the axis of Vzz. These counts move charge from anions to cations, so they compare only between sites with like neighbours, and to about 0.03 electron. A positive imbalance makes Vzz more positive, but uneven p orbitals, which aren't counted, often outweigh it."]}, "run_times": {"this_property": ["Our DFT code, r²SCAN+rVV10 single point with electric field gradients, 2 runs (18 atoms): 28 s (256 k-points) and 48 s (480 k-points) on 16 vCPUs (AMD EPYC).", "Our DFT code, r²SCAN+rVV10 single point (18 atoms, 252 k-points): 1.9 min on 16 vCPUs (AMD EPYC).", "Together these used 51 vCPU-minutes."]}}